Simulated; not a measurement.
{"formula": "ScSi", "space_group": "Cmcm", "property": "relaxed structure and ground state", "method": {"name": "r²SCANh", "program": "dft", "in_general": "The crystal is relaxed with density functional theory in a plane-wave PAW code, using r²SCANh, a hybrid of r²SCAN with a tenth of exact exchange, with spin. DFT starts from a learned potential's guess (PET-MAD or PET-OMat) where that lies near the starting structure, and from the starting structure too where the guess goes far. A few collinear magnetic orders are tried wherever a moment survives, and the relaxation keeps the starting symmetry unless such an order lowers it. All this is at 0 K, for perfectly ordered crystals, without zero-point energy, spin–orbit coupling, a Hubbard U or long-range dispersion forces. Here r²SCAN relaxes each crystal first and searches its magnetic orders. r²SCANh then relaxes it again on a coarser k-mesh, and its energy is corrected to the usual mesh by the change that r²SCAN shows between the two. That leaves an error of about 2 meV per atom in an insulator, and up to 20 in a metal. Where both functionals give a crystal no moments and a gap of over 0.15 eV, and r²SCAN shows that the coarser mesh displaces its structure, that is corrected in the same way."}, "notes": ["r²SCANh began from r²SCAN's result, and ran on a coarser k-mesh. Its energy is corrected to the usual mesh by the change that r²SCAN shows between the two, which in a metal leaves it uncertain by 5 to 20 meV per atom."], "structure": {"cell": {"a": 3.99, "b": 9.881, "c": 3.655}, "sites": [["Sc", "4c", 0, 0.1386, 0.25], ["Si", "4c", 0, 0.4189, 0.25]], "relaxed_in": "r²SCANh", "starting_structure": "a calculated one from the Materials Project", "before_relaxation": {"space_group": "Cmcm", "cell": {"a": 3.994, "b": 9.907, "c": 3.667}, "sites": [["Sc", "4c", 0, 0.1392, 0.25], ["Si", "4c", 0, 0.4194, 0.25]]}}, "values": {"volume_Å3_per_atom": 18.01, "density_g_per_cm3": 3.37, "formation_energy_eV_per_atom": -0.872, "band_gap_eV": 0.0, "magnetic_order": "none"}, "notes_on_the_results": {"notes": ["Relaxed ScSi: space group Cmcm, 4 atoms in the primitive cell, 18.01 Å³ per atom, 3.37 g/cm³", "Neighbours: Sc has 7 Si (4 at 2.76, 1 at 2.77 and 2 at 2.95 Å) and 8 Sc (2 at 3.29, 4 at 3.49 and 2 at 3.65 Å). Si has 2 Si at 2.43 Å (97° apart) and 7 Sc (4 at 2.76, 1 at 2.77 and 2 at 2.95 Å).", "Formation energy: −0.872 eV per atom, from hcp Sc (space group P6_3/mmc, ferromagnetic in the lowest state that our search found in r²SCANh, unlike the real metal; the moments lower it by about 75 meV per atom) and Si (space group Fd-3m).", "Magnetism: no moments. No lower state with moments came from a search in r²SCAN.", "r²SCAN had relaxed the crystal to 18.08 Å³ per atom.", "Band gap (r²SCANh): none, so it is a metal."]}, "run_times": {"this_calculation": ["r²SCAN single point, 14 runs: from 4 s (4 atoms, 144 k-points, spin-polarised) to 20 s (8 atoms, 270 k-points, spin-polarised, light settings) on 4 vCPUs, summing to 1.9 min.", "r²SCAN relaxation, 2 runs (4 atoms): 7 s (480 k-points, 6 steps) and 33 s (2,880 k-points, 5 steps) on 4 vCPUs (Intel Xeon).", "r²SCANh relaxation (4 atoms, 384 k-points, 4 steps): 3.1 min on 16 vCPUs (AMD EPYC).", "Together these used 60 vCPU-minutes."]}}